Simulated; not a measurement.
{"formula": "FeGa3", "space_group": "P4_2/mnm", "property": "point defect", "of": {"defect": "Si on Ga's site", "site": ["Ga", "8j", 0.3447, 0.3447, 0.2637]}, "method": {"name": "HSE06 supercell at one k-point, with the atoms held where r²SCAN left them after a search in PBEsol, and corrected for its size", "program": "VASP 6.6.1, with our DFT code for the band gap and the permittivities, and pydefect 0.10.1 for the correction", "known_error": "Twenty donors' levels were 0.13 eV from measured ones on average, but the eight deeper than 0.1 eV were 0.3 off and the worst 1.2."}, "notes": ["Charges from +1 to −1 were calculated, in a supercell of 64 atoms whose images lie 10.9 Å apart. There, at one mean-value k-point, away from Γ, VASP relaxed nine defect structures with PBEsol, and then, with r²SCAN, the best at each charge that the defect held. A relaxation stops, often at its first step in the second functional, once it is predicted to gain under 4 meV more in the first or 8 meV in the second, and that gain is counted. One that runs out of steps may have up to 50 meV left. The size correction (after Kumagai and Oba) uses a static permittivity of 37 to 44 by axis. Of two sites it is on the one that is lowest at a charge of +1, by 0.13 eV in PBEsol. Its other charges were started only there, and on another site its levels may differ.", "This method has missed carriers that trap themselves on low-spin Co in its oxides, so it may miss one on Fe here, and a level near a band edge may in truth be deeper.", "HSE06 may make the gap of a non-magnetic compound of Fe far too wide, as it does pyrite's by over 1 eV, so levels may lie nearer one edge or both than is given.", "The remaining notes are on the crystal's structure and ground state.", "In an intermetallic compound, boride, carbide or silicide of a transition metal, the gap in r²SCAN can be too wide as well as too narrow."], "caution": "Some of these results are doubtful; see the notes after them.", "structure": {"cell": {"a": 6.185, "c": 6.495}, "sites": [["Fe", "4f", 0.157, 0.157, 0], ["Ga", "4c", 0, 0.5, 0], ["Ga", "8j", 0.3447, 0.3447, 0.2637]], "relaxed_in": "r²SCAN", "starting_structure": "a measured one from the Crystallography Open Database"}, "values": {"host_band_gap_eV": 0.97, "stable_charges": null, "transition_levels": null}, "ground_state": {"method": "r²SCAN", "program": "our DFT code", "energy_above_hull_meV_per_atom": 0, "magnetic_order": "none"}, "notes_on_the_results": {"notes": ["VASP then ran HSE06 on three of the defect's structures and on the perfect cell, with the atoms held. Those are the states that were stable in r²SCAN or might become so, and the hybrid hasn't tested any other charge. The valence-band top is the perfect cell's highest level, moved by r²SCAN's step from its k-point to the true top, and the gap of 1.0 eV is HSE06's by our DFT code.", "In a hybrid, at least one of this crystal's defects came out stable throughout the gap with its spin spread over many atoms. So the host's own atoms probably take moments in any cell that has spin, which then lies far too low beside those that were run without it. No charge or level here is settled.", "The defect seems to be neutral at every Fermi level, with no level found in the gap. No positive state was found to be stable in the gap. No negative state was found to be stable in the gap.", "Counting from the valence-band top, the study from r²SCAN's energies, in the same gap, has (+1/0) at 0.87 eV.", "At a charge of 0, with one unpaired electron, it has 3 Fe at 2.30 to 2.37 Å and 3 Ga at 2.64 to 2.77 Å, where Ga had 3 Fe at 2.37 to 2.47 Å and 3 Ga at 2.72 to 2.80 Å.", "In our runs such a defect very seldom keeps an odd electron at every Fermi level, so another stable charge and its level may well have been missed. Only the nearest neighbours are listed, so longer bonds may be left out."]}, "run_times": {"this_property": ["Our DFT code, r²SCAN single point (16 atoms, 36 k-points): 9 s on 4 vCPUs (AMD EPYC).", "Our DFT code, HSE06 single point with band energies (16 atoms, 54 k-points, bands at 3 k-points): 88 s on 16 vCPUs (AMD EPYC).", "Our DFT code, r²SCAN single point with band energies (16 atoms, 5×5×5 k-mesh, bands at 4 k-points): 9 s on 4 vCPUs (AMD EPYC).", "Our DFT code, r²SCAN DFPT Γ-point phonons, permittivity and Born charges with their ground state (16 atoms, 5×5×5 k-mesh, 5×5×5 k-mesh for the density and further k-points of its own for the field's response): 75 s on 16 vCPUs (AMD EPYC).", "pydefect, finite-size charge corrections, 11 runs: 1 to 3 s each on 4 vCPUs, summing to 22 s.", "Its runs, timed or not, include those on the perfect crystal, and the semilocal search for the defect's structures."]}}